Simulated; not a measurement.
{"formula": "K2Li2SnTe4", "space_group": "Fmm2", "property": "effective masses", "method": {"name": "r²SCAN+rVV10 without spin–orbit coupling or phonons, as the bare bands' conductivity masses, averaged over each edge's carriers at 300 K", "program": "The DFT code and BoltzTraP2 26.3.1", "known_error": "In our tests against HSE06 with spin–orbit coupling, r²SCAN's mean masses were 8% off for the electrons of 12 semiconductors and 13% off for the holes of nine, which were mostly too light."}, "notes": ["A carrier's mass is the harmonic mean over directions.", "The distance to the next band is the least at one k-point, among the states within 0.1 eV of the edge.", "Spin–orbit coupling on its heavy atoms can change the masses markedly.", "Coordinates of k are in the reciprocal axes of the conventional cell.", "The remaining notes are on the crystal's structure and ground state.", "The gap in r²SCAN+rVV10 is typically 20 to 30% too narrow, by our tests.", "With spin–orbit coupling a gap in r²SCAN+rVV10 is usually too narrow, so it needn't be nearer the real one than the gap without."], "structure": {"cell": {"a": 12.287, "b": 12.283, "c": 7.443}, "sites": [["K", "8b", 0.25, 0.25, 0], ["Li", "8d", 0.116, 0, 0.1035], ["Sn", "4a", 0, 0, 0.519], ["Te", "8c", 0, 0.1711, 0.274], ["Te", "8d", 0.177, 0, 0.7474]], "relaxed_in": "r²SCAN+rVV10", "starting_structure": "a calculated one, made by putting other elements into a structure from the Materials Project or the Crystallography Open Database and relaxing it with the learned potential PET-OMat"}, "values": {"electron_mass_mₑ": 0.5, "electron_masses_by_direction_mₑ": {"along b": 0.45, "along a": 0.46, "along c": 0.62}, "electron_density_of_states_mass_mₑ": 0.48, "effective_density_of_conduction_states_at_300_K_per_cm3": 8.2e+18, "conduction_bottom_at": "zone-boundary point k = (1, 1, 0)", "distance_to_the_next_conduction_band_eV": 1.99, "hole_mass_mₑ": 0.77, "hole_masses_by_direction_mₑ": {"along b": 0.4, "along a": 1.4, "along c": 1.5}, "hole_density_of_states_mass_mₑ": 1.4, "effective_density_of_valence_states_at_300_K_per_cm3": 4e+19, "valence_top_at": "near k = (0.44, 0, 0)", "distance_to_the_next_valence_band_eV": 0.1}, "ground_state": {"method": "r²SCAN+rVV10", "program": "dft", "energy_above_hull_meV_per_atom": 7, "magnetic_order": "none"}, "run_times": {"this_property": ["r²SCAN+rVV10 single point with band energies, 2 runs (9 atoms, 32 k-points): 16 s (bands at 1 k-point) and 20 s (bands at 46 k-points) on 4 vCPUs (Intel Xeon).", "r²SCAN+rVV10 single point with band energies, 5 runs (9 atoms, 32 k-points): from 9 s (bands at 131 k-points) to 25 s (bands at 320 k-points) on 16 vCPUs, summing to 82 s.", "BoltzTraP2, band interpolation and Boltzmann transport (9 atoms, 5 bands, 619 irreducible k-points): 18 s on 4 vCPUs (AMD EPYC).", "Together these used 25 vCPU-minutes."]}}